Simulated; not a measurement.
{"material": "PbHf₀.₅Ti₀.₅O₃/LaAl₀.₅Lu₀.₅O₃ on PbHf₀.₅Ti₀.₅O₃(001)", "family": "junctions of perovskite oxides", "design": {"substrate": "PbHf0.5Ti0.5O3", "face": "001", "first": "PbHf0.5Ti0.5O3", "second": "LaAl0.5Lu0.5O3"}, "junction": "PbHf₀.₅Ti₀.₅O₃/LaAl₀.₅Lu₀.₅O₃ on PbHf₀.₅Ti₀.₅O₃(001)", "structure": "perovskite", "substrate": "PbHf₀.₅Ti₀.₅O₃", "face": "(001)", "method": {"program": "dft", "version": "0.2.0 for most permittivities and relaxations of superlattices", "settings": "PAW at 520 eV. Each layer is relaxed in r²SCAN as a strained bulk crystal. Its band edges are those of a dielectric-dependent hybrid, which is PBE0 with its share of exact exchange set once to the inverse of the layer's electronic permittivity in r²SCAN. r²SCAN adds the shifts from a finer k-mesh and from spin–orbit coupling. The potentials at the atoms of an r²SCAN superlattice line up the two layers, whose middles are held while the interfaces relax, and the barriers are the mean of its two interfaces'."}, "check_against_measurements": {"summary": "The barrier for holes was compared with five measured junctions (Schafranek et al., 2011; Treske et al., 2015; Baniecki et al., 2017; Kim et al., 2019; Hoffmann et al., 2026), which are too few for a verdict. Two of the five are photoemission values that their authors think 0.3 and 0.4 eV too small, and two more junctions were left out since laboratories disagree. Its mean error was 0.58 eV in a value, more than the measured values' mean size of 0.34 eV, and 0.43 eV in a change between two junctions, which beats predicting no change (0.73 eV) only through one of the five. Two barriers calculated as 1.1 eV were measured as 0.16 and 0.30 eV, and one calculated as −0.54 eV as 0.15 eV. HSE06, which hadn't been chosen beforehand, did better on the same five, with 0.37 eV in a value and 0.16 eV in a change. The barrier for electrons did worse than predicting no change, with a mean error of 1.2 eV on six junctions, whose values were derived from valence offsets and gaps, or from tunnelling fits that their authors call underestimates (Kim et al., 2017 and 2019; Cho et al., 2021). Alloys and the gaps are unchecked.", "properties": {"barrier for holes": {"bar": "missed, with too few cases, an error in a change of 0.43 eV, against a bar of 0.35 and 0.73 for predicting no change, and an error in a value of 0.58 eV, against a bar of 0.17", "least_change_taken_as_resolved": "0.75 eV"}}, "failed": {"barrier for electrons": "an error in a change of 0.83 eV, against a bar of 0.13 and 0.27 for predicting no change"}}, "warnings": "An alloy is one small ordered cell, the interfaces are undoped, and the atoms don't vibrate. Whether a layer could be grown, or would relax its strain, separate or take another structure, is untested. Each bulk layer keeps a centre of inversion, so a ferroelectric is calculated unpolarised. The superlattice's free planes can polarise. In five junctions with a titanate, barring their moves in the plane changed the r²SCAN line-up by up to 0.05 eV. Relaxed in the DFT code's r²SCAN, eleven alloys' lattice constants lay from 0.1% below to 0.8% above the interpolated ones, so an alloy's strains can be out by that much. Two B cations in equal amounts are in rock-salt order, whose gap may be far from a random alloy's. The layers share an AO plane at one interface and a BO₂ plane at the other, and the barriers are the mean of the two. Those planes leave no charge even where the cations' valences differ, so any electron gas is left out.", "definitions": "The barrier for electrons is the second layer's conduction edge less the first's, and that for holes is the first's valence edge less the second's. Of the four methods, the last is the result, and the only one that the check against measurements speaks of. The substrate only sets the lattice in the plane. Strain is positive under tension, against a lattice that in an alloy is interpolated linearly between calculated ones.", "barriers_from_the_first_layer_into_the_second_eV": {"r²SCAN": {"electrons": 2.112, "holes": 0.103}, "HSE06": {"electrons": 2.071, "holes": 0.563}, "dielectric-dependent hybrid": {"electrons": 2.358, "holes": 0.874}, "that hybrid with spin–orbit coupling": {"electrons": 2.404, "holes": 0.757}}, "calculated_alignment": "straddling (type I)", "layers": [{"material": "PbHf₀.₅Ti₀.₅O₃", "is_an_ordered_model_of_an_alloy": true, "strains_along_the_cell_vectors_in_the_plane_percent": [0.0, 0.0], "principal_strains_in_the_plane_percent": [0.0, 0.0], "strain_along_the_growth_percent": -0.2, "mean_bonds_A": {"Hf–O": 2.081, "Ti–O": 1.972}, "mean_B_O_B_angles_degrees": {"in the plane": 166.1, "across the plane": 164.0}, "electronic_permittivity_r2scan": 6.59, "share_of_exact_exchange": 0.152, "orbitals_of_the_edges_r2scan": {"valence": {"O 2p": 0.756, "Pb 6s": 0.239}, "conduction": {"O 2p": 0.011, "Hf 5d": 0.171, "Ti 3d": 0.789, "Pb 6p": 0.027}}, "gap_eV": {"r²SCAN": 2.512, "HSE06": 3.386, "dielectric-dependent hybrid": 3.323, "that hybrid with spin–orbit coupling": 3.279}, "structure_before_relaxing_A": {"symbols": ["O", "O", "O", "O", "O", "O", "O", "O", "O", "O", "O", "O", "Hf", "Ti", "Ti", "Hf", "Pb", "Pb", "Pb", "Pb"], "cell": [[5.689, 0.0, 0.0], [0.0, 5.689, 0.0], [0.0, 0.0, 8.046]], "positions": [[1.280025, 1.564475, -0.201137], [4.124525, 1.280025, 0.201137], [1.564475, 4.408975, -0.201137], [4.408975, 4.124525, 0.201137], [0.284469, 0.0, 2.0115], [2.560031, 2.8445, 2.0115], [1.280025, 1.564475, 4.224137], [4.124525, 1.280025, 3.821863], [1.564475, 4.408975, 4.224137], [4.408975, 4.124525, 3.821863], [-0.284469, 0.0, 6.0345], [3.128969, 2.8445, 6.0345], [0.0, 0.0, 0.0], [2.8445, 2.8445, 0.0], [0.0, 0.0, 4.023], [2.8445, 2.8445, 4.023], [2.8445, 0.0, 2.0115], [0.0, 2.8445, 2.0115], [2.8445, 0.0, 6.0345], [0.0, 2.8445, 6.0345]]}, "structure_after_relaxing_A": {"symbols": ["O", "O", "O", "O", "O", "O", "O", "O", "O", "O", "O", "O", "Hf", "Ti", "Ti", "Hf", "Pb", "Pb", "Pb", "Pb"], "cell": [[5.689, 0.0, 0.0], [0.0, 5.689, 0.0], [-0.022553, 0.0, 8.030297]], "positions": [[1.36097, 1.538021, 7.811075], [4.144676, 1.37769, 0.215646], [1.521771, 4.31131, 7.81465], [4.305477, 4.150979, 0.219222], [0.275411, 0.010045, 2.063815], [2.557813, 2.854545, 1.951334], [1.288899, 1.46681, 4.230794], [4.216746, 1.306479, 3.795927], [1.449701, 4.382521, 4.23437], [4.377548, 4.22219, 3.799502], [5.391036, -0.010045, 5.966482], [3.108635, 2.834455, 6.078963], [0.0, -0.0, -0.0], [2.8445, 2.8445, -0.0], [-0.011276, -0.0, 4.015148], [2.833224, 2.8445, 4.015148], [2.873501, -0.025236, 2.003128], [-0.040278, 2.819264, 2.01202], [2.792946, 0.025236, 6.027168], [0.017725, 2.869736, 6.018277]]}}, {"material": "LaAl₀.₅Lu₀.₅O₃", "is_an_ordered_model_of_an_alloy": true, "strains_along_the_cell_vectors_in_the_plane_percent": [0.89, 0.89], "principal_strains_in_the_plane_percent": [0.89, 0.89], "strain_along_the_growth_percent": -0.25, "mean_bonds_A": {"Al–O": 1.94, "Lu–O": 2.186}, "warning": "The spin–orbit shift of a valence edge with Lu 4f in it is r²SCAN's, and is too large. In LaLuO₃ the DFT code gives 0.21 eV in r²SCAN, and 0.04 eV in the hybrid itself.", "mean_B_O_B_angles_degrees": {"in the plane": 153.2, "across the plane": 150.7}, "electronic_permittivity_r2scan": 4.4, "share_of_exact_exchange": 0.227, "orbitals_of_the_edges_r2scan": {"valence": {"O 2p": 0.808, "Lu 4f": 0.154, "La 5p": 0.017, "La 5d": 0.012, "La 4f": 0.005}, "conduction": {"O 2s": 0.016, "O 2p": 0.06, "Lu 5d": 0.094, "La 5d": 0.344, "La 4f": 0.481}}, "gap_eV": {"r²SCAN": 4.727, "HSE06": 6.02, "dielectric-dependent hybrid": 6.556, "that hybrid with spin–orbit coupling": 6.44}, "structure_before_relaxing_A": {"symbols": ["O", "O", "O", "O", "O", "O", "O", "O", "O", "O", "O", "O", "Al", "Lu", "Lu", "Al", "La", "La", "La", "La"], "cell": [[5.689, 0.0, 0.0], [0.0, 5.689, 0.0], [0.0, 0.0, 7.931876]], "positions": [[1.280025, 1.564475, -0.198316], [4.124525, 1.280025, 0.198316], [1.564475, 4.408975, -0.198316], [4.408975, 4.124525, 0.198316], [0.284423, 0.0, 1.982969], [2.560077, 2.8445, 1.982969], [1.280025, 1.564475, 4.164254], [4.124525, 1.280025, 3.767623], [1.564475, 4.408975, 4.164254], [4.408975, 4.124525, 3.767623], [-0.284423, 0.0, 5.948907], [3.128923, 2.8445, 5.948907], [0.0, 0.0, 0.0], [2.8445, 2.8445, 0.0], [0.0, 0.0, 3.965938], [2.8445, 2.8445, 3.965938], [2.8445, 0.0, 1.982969], [0.0, 2.8445, 1.982969], [2.8445, 0.0, 5.948907], [0.0, 2.8445, 5.948907]]}, "structure_after_relaxing_A": {"symbols": ["O", "O", "O", "O", "O", "O", "O", "O", "O", "O", "O", "O", "Al", "Lu", "Lu", "Al", "La", "La", "La", "La"], "cell": [[5.689, 0.0, 0.0], [0.0, 5.689, 0.0], [0.056459, 0.0, 7.9537]], "positions": [[1.170667, 1.559025, 7.574645], [4.161823, 1.133554, 0.368718], [1.583636, 4.555446, 7.584982], [4.574792, 4.129975, 0.379056], [0.515478, 0.126694, 1.856013], [2.357251, 2.971194, 2.120837], [1.345552, 1.710946, 4.345569], [3.986937, 1.285475, 3.597794], [1.758521, 4.403525, 4.355906], [4.399906, 3.978054, 3.608132], [5.22998, -0.126694, 6.097687], [3.388208, 2.717806, 5.832863], [-0.0, -0.0, -0.0], [2.8445, 2.8445, 0.0], [0.028229, 0.0, 3.97685], [2.872729, 2.8445, 3.97685], [2.906781, -0.192396, 2.000023], [-0.034052, 2.652104, 1.976827], [2.838677, 0.192396, 5.953677], [0.090511, 3.036896, 5.976873]]}}], "superlattice": {"thicknesses_A": {"LaAl₀.₅Lu₀.₅O₃": 21.9, "PbHf₀.₅Ti₀.₅O₃": 26.1}, "atoms_held": [1, 3, 6, 8, 11, 14, 17, 20, 23, 26, 29, 31, 34, 36, 39, 42, 45, 48, 51, 53, 56, 59, 63, 66, 70, 73, 76, 79, 82, 85, 89, 92, 95, 98, 102, 105, 108, 111, 115, 118], "structure_before_relaxing_A": {"symbols": ["O", "O", "O", "O", "O", "O", "O", "O", "O", "O", "O", "O", "O", "O", "O", "O", "O", "O", "O", "O", "O", "O", "O", "O", "O", "O", "O", "O", "O", "O", "O", "O", "O", "Al", "Al", "Al", "Lu", "Lu", "Lu", "Lu", "Lu", "Al", "Al", "Al", "La", "La", "La", "La", "La", "La", "La", "La", "La", "La", "La", "O", "O", "O", "O", "O", "O", "O", "O", "O", "O", "O", "O", "O", "O", "O", "O", "O", "O", "O", "O", "O", "O", "O", "O", "O", "O", "O", "O", "O", "O", "O", "O", "O", "O", "O", "O", "O", "O", "O", "Hf", "Hf", "Hf", "Ti", "Ti", "Ti", "Ti", "Ti", "Ti", "Ti", "Hf", "Hf", "Hf", "Pb", "Pb", "Pb", "Pb", "Pb", "Pb", "Pb", "Pb", "Pb", "Pb", "Pb", "Pb", "Pb"], "cell": [[5.689, 0.0, 0.0], [0.0, 5.689, 0.0], [0.081965, 0.0, 47.97114]], "positions": [[1.196173, 1.559025, 47.592085], [1.170667, 1.559025, 7.574645], [1.227126, 1.559025, 15.528345], [4.218282, 1.133554, 8.322418], [4.274741, 1.133554, 16.276118], [1.609142, 4.555446, 47.602422], [1.583636, 4.555446, 7.584982], [1.640095, 4.555446, 15.538682], [4.631251, 4.129975, 8.332756], [4.68771, 4.129975, 16.286456], [0.515478, 0.126694, 1.856013], [0.571937, 0.126694, 9.809713], [0.628396, 0.126694, 17.763413], [2.357251, 2.971194, 2.120837], [2.41371, 2.971194, 10.074537], [2.470169, 2.971194, 18.028237], [1.345552, 1.710946, 4.345569], [1.402011, 1.710946, 12.299269], [1.45847, 1.710946, 20.252969], [3.986937, 1.285475, 3.597794], [4.043396, 1.285475, 11.551494], [4.099855, 1.285475, 19.505194], [1.758521, 4.403525, 4.355906], [1.81498, 4.403525, 12.309606], [1.871439, 4.403525, 20.263306], [4.399906, 3.978054, 3.608132], [4.456365, 3.978054, 11.561832], [4.512824, 3.978054, 19.515532], [5.22998, 5.562306, 6.097687], [5.286439, 5.562306, 14.051387], [3.388208, 2.717806, 5.832863], [3.444667, 2.717806, 13.786563], [3.501126, 2.717806, 21.740263], [0.0, 0.0, -0.0], [0.056459, 0.0, 7.9537], [0.112918, 0.0, 15.9074], [2.900959, 2.8445, 7.9537], [2.957418, 2.8445, 15.9074], [0.028229, 0.0, 3.97685], [0.084688, 0.0, 11.93055], [0.141147, 0.0, 19.88425], [2.872729, 2.8445, 3.97685], [2.929188, 2.8445, 11.93055], [2.985647, 2.8445, 19.88425], [2.906781, 5.496604, 2.000023], [2.96324, 5.496604, 9.953723], [3.019699, 5.496604, 17.907423], [5.654948, 2.652104, 1.976827], [0.022407, 2.652104, 9.930527], [0.078866, 2.652104, 17.884227], [2.838677, 0.192396, 5.953677], [2.895136, 0.192396, 13.907377], [0.090511, 3.036896, 5.976873], [0.14697, 3.036896, 13.930573], [0.203429, 3.036896, 21.884273], [1.533147, 1.538021, 23.661027], [1.510594, 1.538021, 31.691324], [1.488041, 1.538021, 39.721621], [4.2943, 1.37769, 24.095895], [4.271747, 1.37769, 32.126192], [4.249194, 1.37769, 40.156489], [4.144676, 1.37769, 0.215646], [1.693948, 4.31131, 23.664602], [1.671395, 4.31131, 31.694899], [1.648842, 4.31131, 39.725196], [4.455101, 4.150979, 24.099471], [4.432548, 4.150979, 32.129768], [4.409995, 4.150979, 40.160065], [4.305477, 4.150979, 0.219222], [0.425035, 0.010045, 25.944064], [0.402482, 0.010045, 33.974361], [0.379929, 0.010045, 42.004658], [2.707437, 2.854545, 25.831583], [2.684884, 2.854545, 33.86188], [2.662331, 2.854545, 41.892177], [1.438523, 1.46681, 28.111043], [1.41597, 1.46681, 36.14134], [1.393417, 1.46681, 44.171637], [4.36637, 1.306479, 27.676176], [4.343817, 1.306479, 35.706473], [4.321264, 1.306479, 43.73677], [1.599325, 4.382521, 28.114619], [1.576772, 4.382521, 36.144916], [1.554219, 4.382521, 44.175213], [4.527172, 4.22219, 27.679751], [4.504619, 4.22219, 35.710048], [4.482066, 4.22219, 43.740345], [5.563213, 5.678955, 21.816434], [5.54066, 5.678955, 29.846731], [5.518107, 5.678955, 37.877028], [5.495554, 5.678955, 45.907325], [3.258259, 2.834455, 29.959212], [3.235706, 2.834455, 37.989509], [3.213153, 2.834455, 46.019806], [0.149624, 0.0, 23.880249], [0.127071, 0.0, 31.910546], [0.104518, 0.0, 39.940843], [2.994124, 2.8445, 23.880249], [2.971571, 2.8445, 31.910546], [2.949018, 2.8445, 39.940843], [2.8445, 2.8445, 0.0], [0.138348, 0.0, 27.895397], [0.115795, 0.0, 35.925694], [0.093242, 0.0, 43.955991], [2.982848, 2.8445, 27.895397], [2.960295, 2.8445, 35.925694], [2.937742, 2.8445, 43.955991], [3.023125, 5.663764, 25.883377], [3.000572, 5.663764, 33.913674], [2.978019, 5.663764, 41.943971], [0.109346, 2.819264, 25.892269], [0.086793, 2.819264, 33.922566], [5.75324, 2.819264, 41.952863], [2.965123, 0.025236, 21.87712], [2.94257, 0.025236, 29.907417], [2.920017, 0.025236, 37.937714], [2.897464, 0.025236, 45.968011], [0.167349, 2.869736, 29.898526], [0.144796, 2.869736, 37.928823], [0.122243, 2.869736, 45.95912]]}, "structure_after_relaxing_A": {"symbols": ["O", "O", "O", "O", "O", "O", "O", "O", "O", "O", "O", "O", "O", "O", "O", "O", "O", "O", "O", "O", "O", "O", "O", "O", "O", "O", "O", "O", "O", "O", "O", "O", "O", "Al", "Al", "Al", "Lu", "Lu", "Lu", "Lu", "Lu", "Al", "Al", "Al", "La", "La", "La", "La", "La", "La", "La", "La", "La", "La", "La", "O", "O", "O", "O", "O", "O", "O", "O", "O", "O", "O", "O", "O", "O", "O", "O", "O", "O", "O", "O", "O", "O", "O", "O", "O", "O", "O", "O", "O", "O", "O", "O", "O", "O", "O", "O", "O", "O", "O", "Hf", "Hf", "Hf", "Ti", "Ti", "Ti", "Ti", "Ti", "Ti", "Ti", "Hf", "Hf", "Hf", "Pb", "Pb", "Pb", "Pb", "Pb", "Pb", "Pb", "Pb", "Pb", "Pb", "Pb", "Pb", "Pb"], "cell": [[5.689, 0.0, 0.0], [0.0, 5.689, 0.0], [0.081965, 0.0, 47.97114]], "positions": [[1.602712, 1.32426, 47.93554], [1.170667, 1.559025, 7.574645], [1.22252, 1.564099, 15.515918], [4.218282, 1.133554, 8.322418], [4.2683, 1.132331, 16.274278], [1.487128, 4.161648, 47.865479], [1.583636, 4.555446, 7.584982], [1.6399, 4.560559, 15.540493], [4.631251, 4.129975, 8.332756], [4.68338, 4.136255, 16.288139], [0.387086, -0.06915, 1.83926], [0.571937, 0.126694, 9.809713], [0.620549, 0.136802, 17.741629], [2.495712, 2.914644, 2.003936], [2.41371, 2.971194, 10.074537], [2.478326, 2.942454, 17.99767], [1.321738, 1.750832, 4.246732], [1.402011, 1.710946, 12.299269], [1.412042, 1.742943, 20.204509], [3.943166, 1.251669, 3.597566], [4.043396, 1.285475, 11.551494], [4.088694, 1.32548, 19.550057], [1.78956, 4.42218, 4.264892], [1.81498, 4.403525, 12.309606], [1.810689, 4.34946, 20.151519], [4.441891, 3.933616, 3.616039], [4.456365, 3.978054, 11.561832], [4.482675, 3.973586, 19.531962], [5.235931, 5.557009, 6.08069], [5.286439, 5.562306, 14.051387], [3.368248, 2.713703, 5.818216], [3.444667, 2.717806, 13.786563], [3.393374, 2.817201, 21.882616], [0.040577, 0.039785, 0.016019], [0.056459, 0.0, 7.9537], [0.1075, 0.007339, 15.898411], [2.900959, 2.8445, 7.9537], [2.958403, 2.846027, 15.897512], [0.007508, 0.024752, 3.946668], [0.084688, 0.0, 11.93055], [0.137422, -0.002331, 19.844881], [2.899689, 2.848965, 3.943028], [2.929188, 2.8445, 11.93055], [2.942815, 2.852249, 19.855023], [2.862934, 5.608875, 1.895686], [2.96324, 5.496604, 9.953723], [3.007745, 5.50407, 17.9076], [5.661662, 2.816188, 1.883108], [0.022407, 2.652104, 9.930527], [0.082201, 2.671279, 17.885776], [2.834609, 0.189785, 5.920846], [2.895136, 0.192396, 13.907377], [0.090533, 3.04496, 5.946053], [0.14697, 3.036896, 13.930573], [0.19814, 3.011956, 21.851737], [1.461629, 1.578611, 23.535369], [1.510594, 1.538021, 31.691324], [1.492889, 1.508359, 39.753495], [4.261612, 1.334536, 24.055932], [4.271747, 1.37769, 32.126192], [4.197782, 1.302346, 40.121545], [4.33075, 1.357186, 0.344427], [1.655506, 4.252026, 23.62829], [1.671395, 4.31131, 31.694899], [1.646147, 4.274158, 39.791845], [4.510621, 4.064005, 24.080756], [4.432548, 4.150979, 32.129768], [4.44866, 4.083577, 40.134722], [4.263567, 4.213778, 0.29279], [0.380239, -0.104567, 25.960328], [0.402482, 0.010045, 33.974361], [0.280953, -0.117307, 42.061281], [2.728012, 2.710343, 25.822789], [2.684884, 2.854545, 33.86188], [2.754672, 2.723258, 41.956385], [1.488714, 1.382836, 28.099286], [1.41597, 1.46681, 36.14134], [1.495801, 1.31831, 44.190295], [4.360838, 1.279838, 27.709998], [4.343817, 1.306479, 35.706473], [4.34141, 1.270976, 43.909977], [1.527782, 4.294741, 28.110062], [1.576772, 4.382521, 36.144916], [1.448531, 4.238484, 44.209791], [4.520196, 4.202527, 27.720592], [4.504619, 4.22219, 35.710048], [4.467194, 4.199116, 43.934057], [5.476438, 5.493759, 21.940934], [5.544124, 5.622641, 29.8538], [5.518107, 5.678955, 37.877028], [5.584144, 5.59657, 46.10735], [3.246648, 2.753165, 29.95452], [3.235706, 2.834455, 37.989509], [3.159522, 2.699804, 46.104651], [0.163493, 0.074125, 23.915846], [0.127071, 0.0, 31.910546], [0.102882, 0.044963, 39.966261], [3.041383, 2.922482, 23.779226], [2.971571, 2.8445, 31.910546], [2.971349, 2.888194, 39.941195], [2.778165, 2.846018, 0.055011], [0.145389, 0.061483, 27.922132], [0.115795, 0.0, 35.925694], [0.107796, 0.081459, 44.104311], [2.986749, 2.913588, 27.881207], [2.960295, 2.8445, 35.925694], [2.934745, 2.899871, 44.022819], [3.056188, 5.939615, 25.894873], [3.000572, 5.663764, 33.913674], [2.981597, 5.929403, 41.989806], [0.151095, 3.055345, 25.923939], [0.086793, 2.819264, 33.922566], [5.782022, 3.1265, 42.05289], [2.958045, 0.172115, 21.759197], [2.95747, 0.175068, 29.915043], [2.920017, 0.025236, 37.937714], [2.973202, 0.206991, 46.079834], [0.163034, 3.004959, 29.895892], [0.144796, 2.869736, 37.928823], [0.062849, 3.136129, 46.044463]]}}, "run_times": ["r²SCAN relaxation of a strained layer in the DFT code, 4 runs (20 atoms): 55 to 155 s each on 16 vCPUs (AMD EPYC, Intel Xeon).", "r²SCAN bands and permittivity of a strained layer in the DFT code, 2 runs (20 atoms): 95 to 127 s each on 16 vCPUs (AMD EPYC, Intel Xeon).", "r²SCAN, HSE06, dielectric-dependent hybrid and spin–orbit levels of a strained layer in the DFT code, 2 runs (20 atoms): 153 to 294 s each on 16 vCPUs (AMD EPYC, Intel Xeon).", "r²SCAN relaxation of the superlattice (120 atoms): 983 s on 16 vCPUs (Intel Xeon)."]}